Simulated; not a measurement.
{"formula": "C44H24N4", "space_group": "P-1", "property": "relaxed structure and formation energy", "method": {"name": "r²SCAN+rVV10", "program": "dft", "known_error": "On molecular and organic crystals with hydrogen in our tests, none with a Hubbard U, it put 14 formation energies 0.1 eV per atom below their measured enthalpies, and made volumes 5% too small, on average. Its competing phases and elements may have used any of our builds. Put on one zero, their energies agreed within 0.13 meV per atom in nine of ten, but about one magnetic run in fifty ended in another state."}, "notes": ["The hull is built from a list of measured and predicted phases of these elements, in the same method. Most of those were relaxed by a learned potential and then loosely by DFT, which in a few left the potential's cell as it was.", "The formation energy leaves out zero-point energy, which matters with so much hydrogen.", "The cohesive energy is relative to free atoms, and not to free molecules.", "An organic compound can lie far above the hull and still keep, since its bonds change only over high barriers.", "The groups are judged by their atoms' distances, and leave out bonds to metals.", "A label such as C1 counts that element's sites, in the structure's order.", "The formation energy is relative to graphite, H₂ molecules and N₂ molecules.", "Our list of phases has no other structure of this formula, so none was compared."], "caution": "Some of these results are doubtful; see the notes after them.", "values": {"formation_energy_eV_per_atom": 0.093, "energy_above_hull_meV_per_atom": 227, "cohesive_energy_eV_per_atom": 5.66, "band_gap_eV": 0.31, "gap_is_direct": false, "least_direct_gap_eV": 0.43, "density_g_per_cm3": 1.4, "volume_Å3_per_atom": 10.04, "magnetic_order": "none", "covalent_groups_of_non_metals_per_formula_unit": {"C16H10": 2, "C12H4N4": 1}, "dimensions_of_bonding": 0, "is_polar": false, "nearest_neighbours_Å": {"C–H": 1.08, "C–N": 1.16, "C–C": 1.36}, "neighbours": {"C1, C4, C5, C13, C15, C18, C20 and C21": "3 C at 1.40 to 1.43 Å", "C2, C3, C6, C7, C8, C9, C10, C12, C14, C17, C19 and C22": "1 H at 1.08 to 1.09 Å and 2 C at 1.36 to 1.43 Å (C–C–C 120 to 122°)", "C11 and C16": "1 N at 1.16 Å and 1 C at 1.41 Å (N–C–C 178°)", "H1, H2, H3, H4, H5, H6, H7, H8, H9, H10, H11 and H12": "1 C at 1.08 to 1.09 Å", "N1 and N2": "1 C at 1.16 Å"}, "lowest_mixture_of_other_formulas": [{"formula": "C", "share_of_atoms": 0.569}, {"formula": "NH3", "space_group": "P2_13", "share_of_atoms": 0.222, "formation_energy_eV_per_atom": -0.365, "structure_is_from": "the Materials Project"}, {"formula": "CH4", "space_group": "I-43m", "share_of_atoms": 0.208, "formation_energy_eV_per_atom": -0.258, "structure_is_from": "the Materials Project"}], "energy_above_that_mixture_meV_per_atom": 227}, "structure": {"cell": {"a": 6.795, "b": 10.045, "c": 11.804, "alpha": 107.83, "beta": 107, "gamma": 93.82}, "sites": [["C", "2i", 0.0106, 0.0637, 0.4868], ["C", "2i", 0.0346, 0.8116, 0.6643], ["C", "2i", 0.0547, 0.3155, 0.434], ["C", "2i", 0.0576, 0.9394, 0.6403], ["C", "2i", 0.0994, 0.1951, 0.587], ["C", "2i", 0.1201, 0.3197, 0.5585], ["C", "2i", 0.1452, 0.0723, 0.7387], ["C", "2i", 0.1653, 0.1952, 0.7134], ["C", "2i", 0.2112, 0.7716, 0.0269], ["C", "2i", 0.2171, 0.0316, 0.1019], ["C", "2i", 0.2819, 0.6166, 0.3141], ["C", "2i", 0.2916, 0.656, 0.9688], ["C", "2i", 0.2928, 0.9098, 0.041], ["C", "2i", 0.2971, 0.1651, 0.1143], ["C", "2i", 0.3786, 0.7082, 0.44], ["C", "2i", 0.4088, 0.6491, 0.5368], ["C", "2i", 0.4153, 0.9141, 0.3722], ["C", "2i", 0.4392, 0.8535, 0.4693], ["C", "2i", 0.453, 0.675, 0.9222], ["C", "2i", 0.4574, 0.9304, 0.9931], ["C", "2i", 0.4626, 0.1888, 0.0672], ["C", "2i", 0.4738, 0.0556, 0.4021], ["H", "2i", 0.0719, 0.4128, 0.4135], ["H", "2i", 0.0838, 0.7551, 0.0618], ["H", "2i", 0.0889, 0.8129, 0.7609], ["H", "2i", 0.0927, 0.015, 0.1388], ["H", "2i", 0.1987, 0.0743, 0.8353], ["H", "2i", 0.1903, 0.4198, 0.6345], ["H", "2i", 0.2337, 0.2955, 0.7897], ["H", "2i", 0.2258, 0.5505, 0.9599], ["H", "2i", 0.2377, 0.2565, 0.1607], ["H", "2i", 0.3519, 0.8457, 0.2744], ["H", "2i", 0.457, 0.1009, 0.3282], ["H", "2i", 0.4845, 0.4149, 0.1238], ["N", "2i", 0.1997, 0.5455, 0.2098], ["N", "2i", 0.4366, 0.6047, 0.6189]], "relaxed_in": "r²SCAN+rVV10", "before_relaxation": {"source": "a measured one from the Crystallography Open Database", "space_group": "P-1", "cell": {"a": 7.004, "b": 10.09, "c": 11.783, "alpha": 107.42, "beta": 106.46, "gamma": 93.44}, "sites": [["C", "2i", 0.0109, 0.064, 0.4865], ["C", "2i", 0.035, 0.8111, 0.6638], ["C", "2i", 0.0544, 0.3143, 0.4347], ["C", "2i", 0.058, 0.9376, 0.6401], ["C", "2i", 0.0998, 0.1921, 0.5858], ["C", "2i", 0.1206, 0.3163, 0.5565], ["C", "2i", 0.1458, 0.069, 0.7376], ["C", "2i", 0.1662, 0.1896, 0.7119], ["C", "2i", 0.212, 0.7792, 0.0261], ["C", "2i", 0.2212, 0.0374, 0.0984], ["C", "2i", 0.2804, 0.6219, 0.3157], ["C", "2i", 0.2858, 0.6621, 0.9682], ["C", "2i", 0.2926, 0.9155, 0.0395], ["C", "2i", 0.303, 0.1686, 0.1122], ["C", "2i", 0.3771, 0.7136, 0.4427], ["C", "2i", 0.4055, 0.6514, 0.5376], ["C", "2i", 0.4125, 0.9161, 0.3736], ["C", "2i", 0.4379, 0.855, 0.4691], ["C", "2i", 0.4449, 0.6788, 0.9225], ["C", "2i", 0.457, 0.931, 0.9937], ["C", "2i", 0.4678, 0.1889, 0.0657], ["C", "2i", 0.4726, 0.0563, 0.4016], ["H", "2i", 0.057, 0.408, 0.408], ["H", "2i", 0.093, 0.763, 0.063], ["H", "2i", 0.096, 0.815, 0.761], ["H", "2i", 0.116, 0.025, 0.132], ["H", "2i", 0.177, 0.065, 0.828], ["H", "2i", 0.185, 0.409, 0.627], ["H", "2i", 0.223, 0.284, 0.779], ["H", "2i", 0.233, 0.567, 0.968], ["H", "2i", 0.254, 0.256, 0.16], ["H", "2i", 0.342, 0.841, 0.283], ["H", "2i", 0.447, 0.1, 0.333], ["H", "2i", 0.494, 0.401, 0.113], ["N", "2i", 0.2013, 0.5517, 0.2142], ["N", "2i", 0.4342, 0.6034, 0.6174]]}}, "measured": ["Measured at 100 K: a = 7.004 Å, b = 10.090 Å, c = 11.783 Å, α = 107.42°, β = 106.46° and γ = 93.44° (Dobrowolski et al., CrystEngComm, 2014; COD 7213761). The relaxed volume is 4.0% smaller. In the measured cell, the relaxed fractional coordinates put every atom but H within 0.09 Å of its measured place, and every H within 0.24 Å. A measured place of H is often rough, above all where it was found with X-rays, which hardly see H and put it too near the atom that it is bonded to."], "notes_on_the_results": {"notes": ["DFT reaches this structure both by itself and after a learned potential has taken the relaxation's first steps. No distortion of lower symmetry was looked for, except any that an order of spins or orbitals brings, so the crystal may be unstable against one.", "With a gap as narrow as this crystal's, r²SCAN+rVV10 can put the wrong valley lowest, as it does in Ge.", "The strongest bonds, judged by their lengths, form separate C₁₆H₁₀ and C₁₂H₄N₄ groups, and the shortest contact between those is H–H at 2.26 Å. That joins two of one kind of part, and not parts of different kinds. Between atoms other than H it is C–C at 3.09 Å.", "No moments survive from a start with parallel spins.", "The band gap is indirect, from the zone-boundary point k = (0, 0.5, 0) to the zone-boundary point k = (0.5, 0.5, −0.5). The least direct gap lies at the zone-boundary point k = (0.5, −0.5, 0). Here k is in the reciprocal axes of the conventional cell.", "In r²SCAN+rVV10, a gap as narrow as this crystal's is often half the real one, or less."]}, "run_times": {"relaxation_and_ground_state": ["The learned potential PET-MAD, first guess at the structure, which DFT may not use (72 atoms): 60 s on 4 vCPUs (AMD EPYC).", "r²SCAN+rVV10 single point, 4 runs (72 atoms): from 10 s (20 k-points, light settings) to 32 s (20 k-points, spin-polarised, light settings) on 16 vCPUs, summing to 81 s.", "r²SCAN+rVV10 relaxation, 5 runs (72 atoms): from 20 s (16 k-points, 6 steps) to 75 s (36 k-points, 13 steps) on 16 vCPUs, summing to 3.2 min.", "r²SCAN+rVV10 single point with band energies, 2 runs (72 atoms, 45 k-points): 27 s (bands at 51 k-points) and 59 s (bands at 151 k-points) on 16 vCPUs (AMD EPYC).", "Together these used 1.7 vCPU-hours."]}}